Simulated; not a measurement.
{"formula": "Co2FeGe", "space_group": "Fm-3m", "property": "magnetocrystalline anisotropy and orbital moments", "method": {"name": "r²SCAN with spin–orbit coupling, by second variation with a local stand-in for r²SCAN's exchange–correlation kernel in the spins' response", "program": "dft", "known_error": "We haven't tested its orbital moments against measurements."}, "notes": ["Orbital moments are means over a site's atoms, within atomic spheres, in second variation, and positive where parallel to the atom's spin.", "The finest k-mesh has 729 points, with 39 empty bands and a smearing of 0.1 eV.", "The remaining notes are on the crystal's structure and ground state.", "r²SCAN can give a metal moments that are too large, or that the real one lacks, and can choose the wrong order."], "structure": {"cell": {"a": 5.703}, "sites": [["Co", "8c", 0.25, 0.25, 0.25], ["Fe", "4a", 0, 0, 0], ["Ge", "4b", 0.5, 0.5, 0.5]], "relaxed_in": "r²SCAN", "starting_structure": "a calculated one from the Materials Project"}, "values": {"anisotropy_constant_MJ_per_m3": null, "spin_magnetisation_T": 1.51, "orbital_moments_μB": {"spins along a": {"Co": 0.039, "Fe": 0.039}}}, "measured": ["Measured: saturation moment per atom 1.385 μB (full-Heusler).", "Measured: saturation moment per atom 1.39 μB (at 4.2 or 5 K)."], "ground_state": {"method": "r²SCAN", "program": "dft", "energy_above_hull_meV_per_atom": 0, "magnetic_order": "ferromagnetic"}, "notes_on_the_results": {"notes": ["Spin–orbit coupling is added to the collinear state by second variation. In r²SCAN the spin moments within atomic spheres are Co 1.54, Fe 3.12 μB.", "The crystal and its order are cubic, so to second order in the coupling no direction is favoured. The fourth-order constant that is left isn't calculated. In a metal it is usually some hundredths of a MJ/m³, but can be much more where an atom has a large orbital moment."]}, "run_times": {"this_property": ["r²SCAN single point with force-theorem magnetic anisotropy (4 atoms, 9×9×9 k-mesh, spin-polarised): 8 s on 4 vCPUs (AMD EPYC)."]}}